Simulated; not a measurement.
{"formula": "CaLaV2O6", "space_group": "Pm", "property": "altermagnetism and spin splitting", "method": {"name": "r²SCAN+U (U = 1 eV on V)", "program": "dft", "known_error": "Its classing of a given order agreed with a second analysis for all 137 antiferromagnets in our tests, and r²SCAN overstated the largest splitting by 40% in the one metal that we set against photoemission (Yang et al., arXiv:2405.12575)."}, "notes": ["These values belong to the calculated collinear order, which may well not be the real one, and another order would have others.", "The remaining notes are on the crystal's structure and ground state.", "In our tests on oxides, the gap in r²SCAN with a U missed measured ones by 0.5 eV on average, and was about as often too wide as too narrow.", "r²SCAN+U can choose the wrong magnetic order, or give one to a crystal that really has none.", "With a U, an order of the d orbitals can distort a crystal far more than it really does."], "structure": {"cell": {"a": 5.438, "b": 7.734, "c": 5.446, "beta": 90.43}, "sites": [["Ca", "1a", 0, 0, 0], ["Ca", "1b", 0.498, 0.5, 0.5732], ["La", "1a", 0.4873, 0, 0.5085], ["La", "1b", 0.9886, 0.5, 0.0593], ["V", "2c", 0.4921, 0.2495, 0.035], ["V", "2c", 0.9913, 0.2503, 0.5349], ["O", "1a", 0.5691, 0, 0.0466], ["O", "1a", 0.9292, 0, 0.5543], ["O", "1b", 0.0637, 0.5, 0.5223], ["O", "1b", 0.4251, 0.5, 0.0178], ["O", "2c", 0.2042, 0.2101, 0.2514], ["O", "2c", 0.2816, 0.2179, 0.7659], ["O", "2c", 0.6928, 0.2865, 0.3103], ["O", "2c", 0.7715, 0.2851, 0.8138]], "relaxed_in": "r²SCAN+U (U = 1 eV on V)", "starting_structure": "a guess, made by putting other elements into another crystal's structure, and relaxing or resizing it with learned potentials"}, "values": {"is_altermagnet": true, "largest_spin_moment_within_a_sphere_μB": 1.36, "wave_type": "d", "mean_splitting_in_the_top_1_eV_of_filled_states_eV": 0.003, "mean_splitting_in_the_bottom_1_eV_of_empty_states_eV": 0.003, "largest_splitting_in_those_filled_states_eV": 0.025, "is_clearly_below_other_sorts_of_order": null, "best_other_order_less_best_altermagnet_meV_per_magnetic_atom": 14}, "ground_state": {"method": "r²SCAN+U", "program": "dft", "energy_above_hull_meV_per_atom": 0, "magnetic_order": "antiferromagnetic"}, "notes_on_the_results": {"notes": ["In the calculated order, spins are parallel out to 3.83 Å, and opposed in all of the V1–V1 pairs at 3.86 Å and in none of the V1–V2 pairs at 3.86 Å. An element's sites are numbered as they come in the structure. The real crystal's pattern can be another.", "It is an altermagnet, of d-wave type. No translation or inversion takes one spin's atoms to the other's, but a mirror does. So the two spins' bands are split, with a sign that changes across two surfaces through Γ. Of the orders that were searched, the best that isn't an altermagnet lies 14 meV per V higher. An order that alternates from cell to cell is no altermagnet. For each of the 7 distinct ways to double the cell, the one that is most like this order was also run, with no atom moved from this order's own relaxed structure. The lowest of those, which alternates across the (010) planes, lies 17 meV per V higher. The energy that is given for the best other order counts the lowest of the doubled cells too.", "The splittings leave out spin–orbit coupling, and are between each band and the same band of the other spin at its k-point. A mean splitting is over a mesh of 1,009 k-points that is skewed to keep off the planes where symmetry allows no splitting. The largest splitting found in the top 1 eV of the filled states is 0.025 eV, between −0.91 and −0.89 eV from the valence top, at a point near k = (0.24, 0.23, 0). Bands are paired in order of energy, which understates a splitting where they cross. Here k is in the reciprocal axes of the conventional cell.", "Its class and wave type belong to the distorted crystal, and can be others in space group Pmn2_1, with which the relaxation began.", "The remaining notes are on the crystal's structure and ground state.", "The crystal's structure is within 0.1 Å of space group Pmn2_1.", "The crystal's relaxation began in space group Pmn2_1 with 20 atoms in the primitive cell, and didn't keep that symmetry."]}, "run_times": {"this_property": ["r²SCAN+U single point with band energies (20 atoms, 180 k-points, bands at 504 k-points, spin-polarised): 2.7 min on 16 vCPUs (AMD EPYC).", "r²SCAN+U single point, 8 runs (spin-polarised): from 31 s (20 atoms, 96 k-points) to 62 s (40 atoms, 48 k-points) on 16 vCPUs (AMD EPYC), summing to 5.8 min.", "Together these used 2.3 vCPU-hours."]}}